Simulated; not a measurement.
{"formula": "Sr2MnS3", "space_group": "Pnma", "property": "effective masses", "method": {"name": "r²SCAN without spin–orbit coupling or phonons, as the bare bands' conductivity masses, averaged over each edge's carriers at 300 K", "program": "The DFT code and BoltzTraP2 26.3.1", "known_error": "We have no test on magnets or on bands as narrow as its holes', whose masses depend strongly on the functional, and whose real carriers often hop as small polarons."}, "notes": ["A carrier's mass is the harmonic mean over directions.", "The distance to the next band is the least at one k-point, among the states within 0.1 eV of the edge.", "The masses are averaged over magnetic domains.", "The moments are held in their order, which a real crystal may have lost at 300 K. Another order, even of nearly the same energy, can halve or double a heavy mass.", "The remaining notes are on the crystal's structure and ground state.", "r²SCAN can choose the wrong magnetic order, or give one to a crystal that really has none."], "caution": "The crystal's structure or ground state is in some doubt; see the notes after the results.", "values": {"electron_mass_mₑ": 0.8, "electron_masses_by_direction_mₑ": {"along b": 0.59, "along a": 0.88, "along c": 1.1}, "electron_density_of_states_mass_mₑ": 0.77, "effective_density_of_conduction_states_at_300_K_per_cm3": 1.7e+19, "distance_to_the_next_conduction_band_of_its_spin_eV": 0.06, "hole_mass_mₑ": 5.6, "hole_masses_by_direction_mₑ": {"along c": 3.3, "along a": 6.4, "along b": 14}, "hole_density_of_states_mass_mₑ": 3.9, "effective_density_of_valence_states_at_300_K_per_cm3": 1.9e+20, "distance_to_the_next_valence_band_of_its_spin_eV": 0.0}, "structure": {"cell": {"a": 8.506, "b": 4.123, "c": 16.503}, "sites": [["Sr", "4c", 0.0828, 0.25, 0.2156], ["Sr", "4c", 0.235, 0.25, 0.9576], ["Mn", "4c", 0.1194, 0.25, 0.6315], ["S", "4c", 0.0131, 0.25, 0.4015], ["S", "4c", 0.1789, 0.25, 0.7733], ["S", "4c", 0.3741, 0.25, 0.5726]], "relaxed_in": "r²SCAN", "starting_structure": "a calculated one from the Alexandria database"}, "ground_state": {"method": "r²SCAN", "program": "dft", "energy_above_hull_meV_per_atom": 21, "magnetic_order": "antiferromagnetic"}, "notes_on_the_results": {"notes": ["The magnetic cell is twice as large as the crystal's primitive cell. That folds the bands, so the next band can be the same one, brought from another wavevector.", "The remaining notes are on the crystal's structure and ground state.", "Without a U, the gap in r²SCAN of a compound with moments on an open d shell can be several times too narrow."]}, "run_times": {"this_property": ["r²SCAN single point with band energies, 9 runs (48 atoms, 48 k-points, spin-polarised): from 1.9 min (bands at 20 k-points) to 6.4 min (bands at 160 k-points) on 16 vCPUs (AMD EPYC), summing to 41 min.", "BoltzTraP2, band interpolation and Boltzmann transport (48 atoms, 28 bands, 452 irreducible k-points): 9 s on 4 vCPUs (Intel Xeon).", "Together these used 11 vCPU-hours."]}}